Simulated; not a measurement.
{"formula": "Cs4V2Se7", "space_group": "C2/m", "property": "band gap", "method": {"name": "HSE06, without phonons or spin–orbit coupling, but for the values that name the coupling", "program": "dft", "known_error": "We have no test on such crystals, and in our tests on other compounds of early transition metals HSE06 was usually wider than the measured gap, mostly an edge of absorption, by 0.4 to 1.0 eV."}, "structure": {"cell": {"a": 13.431, "b": 7.641, "c": 9.774, "beta": 108.45}, "sites": [["Cs", "2a", 0, 0, 0], ["Cs", "2c", 0, 0, 0.5], ["Cs", "4i", 0.3446, 0, 0.2632], ["V", "4i", 0.3541, 0, 0.7924], ["Se", "2b", 0, 0.5, 0], ["Se", "4i", 0.2053, 0, 0.8523], ["Se", "8j", 0.1361, 0.2623, 0.3352]], "relaxed_in": "r²SCAN+rVV10", "starting_structure": "a calculated one, made by putting other elements into a structure from the Materials Project or the Crystallography Open Database and relaxing it with the learned potential PET-OMat"}, "values": {"band_gap_eV": 1.45, "gap_type": "direct", "valence_top_at": "Γ", "conduction_bottom_at": "Γ", "least_direct_gap_eV": 1.45, "band_gap_with_spin_orbit_eV": 1.43}, "ground_state": {"method": "r²SCAN+rVV10", "program": "dft", "energy_above_hull_meV_per_atom": 62, "band_gap_eV": 0.94, "magnetic_order": "none"}, "notes_on_the_results": {"notes": ["The gap with spin–orbit coupling is HSE06's, less the 0.02 eV that the coupling takes from the gap in r²SCAN on this structure."]}, "run_times": {"this_property": ["HSE06 single point with band energies (13 atoms, 30 k-points, bands at 6 k-points): 43 s on 32 vCPUs (Intel Xeon).", "r²SCAN single point (13 atoms, 3×3×3 k-mesh): 12 s on 4 vCPUs (Intel Xeon).", "r²SCAN single point (13 atoms, 96 k-points): 6 s on 16 vCPUs (AMD EPYC).", "r²SCAN single point with band energies (13 atoms, 48 k-points, bands at 106 k-points): 24 s on 16 vCPUs (Intel Xeon).", "r²SCAN single point with band energies (13 atoms, 48 k-points, bands at 5 k-points): 15 s on 4 vCPUs (AMD EPYC).", "r²SCAN+SOC single point with band energies (13 atoms, 30 k-points, with a search for the band edges over many further k-points): 37 s on 16 vCPUs (Intel Xeon).", "Together these used 43 vCPU-minutes.", "Of these, the runs added for a study of the band edges with spin–orbit coupling (methods run: r²SCAN, r²SCAN+SOC) used 20 vCPU-minutes.", "A calculation may also rest on runs that weren't added for it."]}}